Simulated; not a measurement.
{"material": "amorphous Sc₀.₈Si₀.₂O₀.₉₇N₀.₄₂ on GaN", "family": "amorphous insulators on GaN and silicon carbide", "design": {"channel": "GaN", "host": "Sc", "guest": "Si", "share": 0.2, "nitrogen": 0.3}, "what": "band alignment of amorphous Sc₀.₈Si₀.₂O₀.₉₇N₀.₄₂ on GaN(0001)", "method": "The line-up is the mean of 10 stacks in r²SCAN, and the insulator's edges are the median of 6 vibrating cells in dielectric-dependent PBE0. All were quenched with the learned potential PET-MAD. The channel's edges are HSE06's, with spin–orbit coupling. The code is our DFT code, but for the channel's lattice and spin–orbit shift and the permittivity, which are VASP's. The interfaces are abrupt, with no interlayer. A stack has a gap if r²SCAN gives it over 0.3 eV at its one k-point. The others are averaged in, and the barriers are unsound if they are the majority. The optical permittivity is from r²SCAN in VASP.", "check_against_measurements": {"summary": "Barriers for holes were compared with 18 photoemission values from three groups, mostly of simple oxides on GaN. A change of insulator within one group's values was 0.63 eV off, against 1.03 eV for predicting no change, but among the metal oxides alone it was hardly better than predicting no change. Barriers for electrons failed the same check (1.6 eV off, no better than no change), and oxynitrides, the interface's own dipole and the other properties are unchecked.", "properties": {"barrier for holes": {"bar": "missed, with an error in a change of 0.63 eV, where 0.5 was allowed and predicting no change gives 1.03", "least_change_taken_as_resolved": "0.65 eV"}}, "failed": {"barrier for electrons": "an error in a change of 1.63 eV, against a bar of 0.50 and 1.60 for predicting no change"}}, "known_limit": "Against 12 measured cases on GaN and SiC, ten of this method's conduction edges were within about 0.8 eV, as often high as low. MgO's was about 3 eV too low, and that of an oxide of Al and Ti 1.5 eV too high. So a change in the barrier for electrons between insulators was no better than predicting none.", "caveats": ["By our own rule, a cell is partly crystallised if its cations' strongest Bragg peak is over half a perfect crystal's. Glassy ones have 0.15 to 0.4 of it, and some lie between.", "The hybrid's gaps of these glasses can miss those of real films by about 2 eV either way. Silica's is 9.9 eV against a measured 8.9 (Afanas'ev and Stesmans, 2000), and MgO's barriers on GaN are 2.3 eV for holes and 0.1 for electrons, against a measured 1.2 and 2.8 (Supardan and colleagues, 2019)."], "percent_of_stacks_with_a_gap": 100.0, "channel_gap_ev": 3.154, "values": {"electron_barrier_ev": 1.516, "hole_barrier_ev": 0.048, "insulator_gap_ev": 4.718}, "standard_errors_of_sampling": {"electron_barrier_ev": 0.121, "hole_barrier_ev": 0.103, "insulator_gap_ev": 0.078}, "partly_crystallised_but_counted_with_the_rest": {"stacks": "0 of 10", "cells_of_the_glass": "0 of 6"}, "definitions": "The barrier for holes is the channel's valence edge less the insulator's, and that for electrons is the insulator's conduction edge less the channel's. By our own rule, the glass's valence edge passes over one filled level for every 20 anions, which in oxides usually puts it 0.2 to 0.7 eV under the highest, and with nitrogen can put it further. Its conduction edge passes over up to as many empty levels that are spread over fewer than ten atoms.", "run_times": ["r²SCAN and HSE06 on the channel's crystal in our DFT code (4 atoms): 11 s on 16 vCPUs (Intel Xeon).", "melt, quench and vibrations of the glass with PET-MAD, 6 runs (110 atoms): 1,286 to 1,954 s each on 4 vCPUs (AMD EPYC, Intel Xeon).", "r²SCAN relaxation of the glass in our DFT code, 6 runs (110 atoms): 197 to 553 s each on 16 vCPUs (Intel Xeon).", "levels of the glass in our DFT code, once with HSE06 and twice with dielectric-dependent PBE0, 6 runs (110 atoms): 325 to 717 s each on 16 vCPUs (Intel Xeon).", "melt and quench of the insulator on the channel with PET-MAD, 10 runs (295 atoms): 1,172 to 1,788 s each on 16 vCPUs (AMD EPYC).", "r²SCAN relaxation of the stack in our DFT code, 10 runs (385 atoms): 402 to 968 s each on 16 vCPUs (Intel Xeon)."]}